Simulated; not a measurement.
{"formula": "CdIn2Te4", "space_group": "I-4", "property": "the gap and the moments in HISS, a hybrid with two range separations", "method": {"name": "a middle-range hybrid, starting from the crystal as relaxed in r²SCAN+rVV10", "program": "dft", "run_in": "HISS", "in_general": "HISS has exact exchange only at middle range (Lucero et al., 2012). Spin–orbit coupling and zero-point motion are left out. Allowing for those, in our tests it usually beat HSE06 in main-group semiconductors above 1.5 eV (tetrahedral ones mostly within 0.3), copper and silver halides, and wide-gap ionic crystals, though there it stays too narrow. Narrower gaps were too wide, and transition-metal oxides' by up to 3 eV. The DFT code gives the levels and the moments, and our own scripts find the band edges among them.", "caveats": ["Spin–orbit coupling, which is left out, may narrow this gap. In our tests on 257 tellurides, pooled over methods from PBE and r²SCAN to hybrids and G₀W₀, it took 0.2 eV off the gap in the median, and up to 0.6.", "The authors of HISS fitted its three parameters partly to the band gaps of a small set of solids, and this crystal may have been among them."]}, "notes": ["The DFT code calculated the crystal as relaxed in r²SCAN+rVV10, with no atom moved, in HISS, which has exact exchange only at middle range, on PBE: at most 36%, where two electrons are 0.8 Å apart, and none where they meet or are far apart."], "structure": {"cell": {"a": 6.292, "c": 12.475}, "sites": [["Cd", "2a", 0, 0, 0], ["In", "2b", 0, 0, 0.5], ["In", "2c", 0, 0.5, 0.25], ["Te", "8g", 0.2236, 0.2721, 0.6376]], "relaxed_in": "r²SCAN+rVV10", "starting_structure": "a measured one from the Crystallography Open Database"}, "values": {"band_gap_by_HISS_in_eV": 1.95, "excess_of_the_least_direct_gap_over_the_band_gap_by_HISS_in_eV": 0}, "notes_on_the_results": {"notes": ["Band gap (HISS): 1.95 eV, direct, at Γ. Spin–orbit coupling, which is left out, may narrow this gap. In our tests on 257 tellurides, pooled over methods from PBE and r²SCAN to hybrids and G₀W₀, it took 0.2 eV off the gap in the median, and up to 0.6. r²SCAN+rVV10's own gap is 1.34 eV, and direct."]}, "run_times": {"this_calculation": ["HISS single point with band energies (7 atoms, 75 k-points, bands at 5 k-points): 4.0 min on 16 vCPUs (Intel Xeon)."]}}